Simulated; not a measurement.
{"formula": "La2CeN3", "space_group": "C2/c", "property": "plasma frequency and Fermi velocity", "method": {"name": "r²SCAN", "program": "The DFT code and BoltzTraP2 26.3.1", "known_error": "In our tests on 28 metals, its plasma frequencies missed the measured ones by 13% in the median and were mostly too high, most of all in the magnets Fe and FeSn, at 1.7 and 2.6 times the measured."}, "notes": ["BoltzTraP2 interpolated the bands from 2822 irreducible k-points. The sums over the Fermi surface are at 300 K, without spin–orbit coupling. The plasma frequency is Drude's, unscreened. All electrons are taken to have one mean free path λ, which isn't calculated. Correlations that make electrons heavier are left out.", "These are the figures of the magnetic order that is given, and can change much with that order.", "Where Ce's 4f states lie at the Fermi level, their correlation can make the real velocity and plasma frequency far lower.", "The remaining notes are on the crystal's structure and ground state.", "r²SCAN leaves the 4f electron of trivalent Ce at the Fermi level, which can make an insulator a metal. A partly filled 4f shell has several states in r²SCAN, and a calculation can end in one that is up to 0.1 eV per atom above the lowest.", "r²SCAN can give a metal moments that are too large, or that the real one lacks, and can choose the wrong order."], "caution": "The crystal's structure or ground state is in some doubt; see the notes after the results.", "structure": {"cell": {"a": 6.405, "b": 11.081, "c": 6.379, "beta": 109.43}, "sites": [["La", "4e", 0, 0.2485, 0.25], ["La", "4e", 0, 0.584, 0.25], ["Ce", "4e", 0, 0.9189, 0.25], ["N", "4c", 0.25, 0.25, 0], ["N", "8f", 0.2294, 0.0767, 0.499]], "relaxed_in": "r²SCAN", "starting_structure": "a calculated one from the Alexandria database"}, "values": {"plasma_frequency_eV": 1.78, "rms_fermi_velocity_1e5_m_per_s": 1.94, "resistivity_times_mean_free_path_1e-16_ohm_m2": 39.3, "lowest_plasma_frequency_eV": 1.45, "highest_plasma_frequency_eV": 2.14, "resistivity_times_mean_free_path_along_best_axis_1e-16_ohm_m2": 26.0, "resistivity_times_mean_free_path_along_worst_axis_1e-16_ohm_m2": 65.6}, "ground_state": {"method": "r²SCAN", "program": "dft", "energy_above_hull_meV_per_atom": 4, "magnetic_order": "antiferromagnetic", "kind_of_order_is_decided_in_this_method": false}, "notes_on_the_results": {"notes": ["The plasma frequency is 2.14 eV at 12° from [101], 1.68 at 12° from [10−1] and 1.45 along b, with a root mean square of 1.78. On their own k-mesh, these sums have 0.57 states per eV and atom at the Fermi level.", "The resistivity times λ is 26.0 × 10⁻¹⁶ Ω m² at 11° from [101], 44.2 at 11° from [10−1] and 65.6 along b, with a harmonic mean of 39.3.", "The remaining notes are on the crystal's structure and ground state.", "The magnetic order is undecided, since the lowest states are too close to rank with confidence."]}, "run_times": {"this_property": ["r²SCAN single point with band energies, 17 runs (24 atoms, 240 k-points, spin-polarised): from 44 s (bands at 62 k-points) to 2.5 min (bands at 404 k-points) on 16 vCPUs (AMD EPYC), summing to 29 min.", "BoltzTraP2, band interpolation and Boltzmann transport, 5 runs (24 atoms, 16 bands): from 5 s (62 irreducible k-points) to 52 s (2,822 irreducible k-points) on 4 vCPUs (AMD EPYC), summing to 81 s.", "Together these used 7.9 vCPU-hours."]}}